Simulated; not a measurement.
{"material": "Sc₃In on SiGe(110)", "family": "metallic compounds on silicon and germanium", "design": {"semiconductor": "SiGe", "face": "(110)", "contact": "Sc3In"}, "name": "Sc₃In on SiGe(110)", "semiconductor": "SiGe", "semiconductor_face": "(110)", "contact": "Sc3In", "contact_structure": "relaxed from COD 2310365", "contact_space_group": "P6_3/mmc", "spin": "none, so any magnetic order is left out", "terminating_element": null, "segregated_element": null, "method": "Periodic cells of alternating semiconductor and contact, each with two interfaces and its own orientation of the contact, which takes the strain. The learned potential PET-MAD chose each cell's endings and arrangement. Our DFT code then relaxed all but the semiconductor's middle in r²SCAN (PAW, 480 eV). A barrier joins r²SCAN's Fermi level to the bulk's HSE06 band edges through the electrostatic potential in that middle, with spin–orbit coupling in the valence edge. It and the interface energy are means of the cell's two interfaces. The interface energy is against the bulk semiconductor and the strained contact, whose strain energy is the learned potential's, at the chemical potentials given, which are in the middle of any range that is left free, and against the pure element for any added atoms. That with no reservoir has each cell at the potentials that favour it least, of those that the two crystals allow. A relaxation has settled once its forces are under 0.12 eV/Å and the next step promises under 0.03 eV, or once they are under 0.35 eV/Å and two steps have gained under 0.03 eV.", "check_against_measurements": {"summary": "This method failed its comparison with measurements on such contacts. Against published barriers of 12 compound contacts on Si and Ge, half of them sputtered nitrides and most with one reading, it was 0.30 eV off (root mean square). The difference between two contacts was 0.36 eV off, which is worse than the 0.26 eV of predicting none, and had the right sign in only 7 of 18 pairs that differ by 0.2 eV or more. Three of the nitrides, including the worst miss, had an amorphous layer at the interface, which the calculation lacks, but it fails without them too. SiGe and interface energies are unchecked. So these values are this method's, and aren't known to be a real contact's.", "properties": {}}, "notes": ["every interface is clean and at 0 K; the search lets the outer 3 to 4 Å of each crystal mix, which for a reactive metal can take up most or all of the contact, as that may be only 11 Å thick", "the search is short and can miss the lowest arrangement, and the barriers have no image lowering or band bending", "the k-mesh is shifted to leave out the zone's centre, so states at a band's very edge aren't sampled; a negative barrier means that the Fermi level lies in the band, and its size is rough", "VASP supplied the band edges' small steps from the k-mesh to the true extrema, and the spin–orbit shift", "SiGe is an ordered crystal, which stands for the alloy with equal parts"], "caution": "Some of these results are doubtful; see the notes after them.", "electron_barrier_eV": 0.31, "hole_barrier_eV": 0.72, "hse06_band_gap_eV": 1.03, "interface_energy_J_per_m2": -0.3, "interface_energy_with_no_reservoir_J_per_m2": -0.23, "values_are": "means over the cells", "cells_without_a_result": 0, "barrier_standard_error_eV": 0.14, "barrier_standard_error_is": "from the 0.14 eV by which such a contact's cells usually scatter", "chemical_potentials_against_the_elements_eV": {"Si": 0.01, "Ge": 0.01, "Sc": -0.24, "In": -0.74}, "cells": [{"contact_face": "(0001)", "contact_strains_percent": [6.6, -5.3], "area_angstrom2": 108.7, "formula": "Ge75In18Sc58Si75", "electron_barrier_eV": 0.31, "hole_barrier_eV": 0.72, "interface_energy_J_per_m2": -0.3, "rough_electron_barriers_at_the_semiconductors_upper_and_lower_faces_from_the_field_in_its_middle_eV": [0.2, 0.43], "k_mesh": [4, 2, 1], "largest_force_eV_per_angstrom": 0.069, "relaxation_settled": true, "thickest_mixed_layer_angstrom": 4.0, "contact_atoms": 76, "contact_atoms_over_3.6_angstrom_from_the_semiconductors": 42, "structure_from_the_learned_potential": {"lattice_angstrom": [[3.921, 5.545, 0.0], [-11.762, 11.089, 0.0], [6.05, -3.034, 45.338]], "species": ["Sc", "In", "Sc", "Sc", "Sc", "Sc", "In", "Sc", "In", "Sc", "Sc", "Sc", "In", "Si", "In", "Sc", "Sc", "Sc", "In", "Sc", "Sc", "Sc", "Sc", "Sc", "Si", "Sc", "Si", "Ge", "Si", "Si", "Sc", "Ge", "Sc", "Ge", "Ge", "Ge", "Si", "Ge", "Ge", "Ge", "Si", "Si", "Si", "Ge", "Ge", "Si", "Si", "Ge", "Si", "Ge", "Si", "Ge", "Si", "Ge", "Ge", "Si", "Si", "Si", "Si", "Ge", "Ge", "Ge", "Si", "Si", "Ge", "Ge", "Si", "Si", "Si", "Si", "Si", "Ge", "Ge", "Ge", "Ge", "Ge", "Si", "Si", "Si", "Si", "Si", "Ge", "Ge", "Ge", "Ge", "Ge", "Si", "Si", "Si", "Si", "Si", "Ge", "Ge", "Ge", "Ge", "Ge", "Si", "Si", "Si", "Si", "Si", "Ge", "Ge", "Ge", "Ge", "Ge", "Si", "Si", "Si", "Si", "Si", "Ge", "Ge", "Ge", "Ge", "Ge", "Si", "Si", "Si", "Si", "Si", "Ge", "Ge", "Ge", "Ge", "Ge", "Si", "Si", "Si", "Si", "Si", "Ge", "Ge", "Ge", "Ge", "Ge", "Ge", "Ge", "Si", "Ge", "Si", "Ge", "Si", "Ge", "Si", "Si", "Si", "Si", "Ge", "Ge", "Ge", "Si", "Si", "Ge", "Ge", "Si", "Ge", "Si", "Ge", "Ge", "Ge", "Si", "Si", "Si", "Si", "Ge", "Sc", "Ge", "Si", "Si", "Si", "Ge", "Si", "Sc", "Ge", "Ge", "Si", "Sc", "Sc", "Sc", "Sc", "Sc", "Sc", "In", "Sc", "In", "Ge", "Sc", "Sc", "In", "Sc", "Sc", "Sc", "In", "Sc", "Sc", "Sc", "Sc", "In", "Sc", "In", "Sc", "In", "In", "In", "Sc", "Sc", "Sc", "Sc", "Sc", "Sc", "Sc", "Sc", "Sc", "In", "In", "In", "Sc", "Sc", "Sc", "Sc", "Sc", "Sc", "Sc", "Sc", "Sc"], "cartesian_positions_angstrom": [[-0.266, 2.916, -19.028], [-4.863, 5.751, -18.956], [0.483, 8.459, -18.988], [-1.631, 5.792, -18.98], [-4.32, 11.217, -18.882], [-8.71, 13.896, -18.928], [-7.602, 11.153, -18.847], [-10.91, 11.206, -18.847], [1.559, 5.641, -18.878], [-6.037, 8.493, -18.695], [-5.275, 14.105, -18.582], [-2.614, 8.582, -18.326], [-1.819, 4.019, -16.751], [-0.635, 9.665, -16.701], [-7.236, 14.821, -16.562], [-2.59, 11.672, -16.394], [1.205, 3.647, -16.404], [-6.184, 11.821, -16.222], [-4.613, 9.253, -16.184], [-0.173, 6.905, -16.17], [-0.896, 1.164, -16.132], [-9.435, 11.762, -16.068], [-3.379, 6.456, -15.662], [-7.917, 8.714, -15.42], [1.626, 5.147, -14.354], [-1.555, 9.633, -14.141], [0.908, 2.199, -14.1], [-5.856, 7.056, -14.013], [-3.979, 11.014, -14.008], [-7.809, 11.103, -14.003], [-8.198, 13.82, -13.973], [-11.485, 10.91, -13.97], [-1.23, 4.186, -13.941], [1.096, 7.368, -13.711], [-5.755, 12.542, -13.68], [-1.478, 6.936, -13.675], [-5.857, 8.267, -11.952], [-7.773, 9.748, -11.938], [-3.867, 9.642, -11.929], [-3.863, 4.389, -11.877], [1.808, 2.747, -11.825], [-5.818, 13.881, -11.732], [-1.818, 8.311, -11.724], [-7.832, 15.267, -11.694], [-0.03, 4.236, -11.644], [-2.095, 2.792, -11.615], [-3.884, 11.054, -9.925], [-5.884, 6.962, -9.898], [-7.806, 11.064, -9.898], [-9.77, 12.444, -9.867], [-3.922, 5.608, -9.842], [-5.842, 12.442, -9.81], [-7.844, 16.652, -9.765], [-1.952, 6.965, -9.74], [1.923, 6.891, -9.726], [-0.043, 5.537, -9.687], [-5.883, 8.32, -7.902], [-9.798, 13.826, -7.871], [-5.858, 13.839, -7.854], [-3.922, 9.721, -7.899], [-3.913, 4.201, -7.867], [-7.834, 9.708, -7.894], [-1.971, 2.781, -7.807], [-1.954, 8.365, -7.818], [-7.833, 15.209, -7.84], [0.006, 4.129, -7.775], [-7.834, 11.078, -5.904], [-3.923, 5.56, -5.886], [-3.92, 11.087, -5.906], [-11.758, 11.08, -5.888], [-0.001, 5.55, -5.855], [-5.875, 12.472, -5.88], [-1.958, 6.94, -5.88], [-5.884, 6.945, -5.909], [-9.793, 12.463, -5.889], [1.962, 6.922, -5.867], [-5.881, 13.861, -3.921], [-1.96, 8.317, -3.921], [-5.881, 8.317, -3.921], [-9.802, 13.861, -3.921], [-1.96, 2.772, -3.921], [-7.841, 9.703, -3.921], [-3.921, 4.158, -3.921], [-3.921, 9.703, -3.921], [-7.841, 15.248, -3.921], [0.0, 4.158, -3.921], [-7.841, 11.089, -1.96], [-3.921, 5.545, -1.96], [-3.921, 11.089, -1.96], [0.0, 0.0, -1.96], [0.0, 5.545, -1.96], [-5.881, 12.475, -1.96], [-1.96, 6.931, -1.96], [-5.881, 6.931, -1.96], [-9.802, 12.475, -1.96], [1.96, 6.931, -1.96], [-5.881, 13.861, 0.0], [-1.96, 8.317, 0.0], [-5.881, 8.317, 0.0], [-9.802, 13.861, 0.0], [-1.96, 2.772, 0.0], [-7.841, 9.703, 0.0], [-3.921, 4.158, 0.0], [-3.921, 9.703, 0.0], [-7.841, 15.248, 0.0], [0.0, 4.158, 0.0], [-7.841, 11.089, 1.96], [-3.921, 5.545, 1.96], [-3.921, 11.089, 1.96], [-11.762, 11.089, 1.96], [0.0, 5.545, 1.96], [-5.881, 12.475, 1.96], [-1.96, 6.931, 1.96], [-5.881, 6.931, 1.96], [-9.802, 12.475, 1.96], [1.96, 6.931, 1.96], [-5.881, 13.861, 3.921], [-1.96, 8.317, 3.921], [-5.881, 8.317, 3.921], [1.96, 2.772, 3.921], [-1.96, 2.772, 3.921], [-7.841, 9.703, 3.921], [-3.921, 4.158, 3.921], [-3.921, 9.703, 3.921], [-7.841, 15.248, 3.921], [0.0, 4.158, 3.921], [-7.845, 11.108, 5.861], [-3.913, 5.519, 5.924], [-3.91, 11.099, 5.863], [-11.781, 11.101, 5.883], [-0.016, 5.533, 5.888], [-5.876, 12.473, 5.862], [-1.962, 6.925, 5.901], [-5.859, 6.917, 5.869], [-9.814, 12.482, 5.891], [1.935, 6.934, 5.906], [-3.869, 9.695, 7.802], [-7.835, 9.709, 7.806], [-5.889, 13.896, 7.782], [-0.042, 4.143, 7.851], [-5.852, 8.354, 7.79], [-7.863, 15.26, 7.846], [-9.826, 13.874, 7.854], [-3.936, 4.144, 7.928], [-1.992, 2.738, 7.914], [-1.953, 8.271, 7.907], [-3.892, 11.166, 9.692], [-7.841, 11.153, 9.714], [-5.867, 12.508, 9.715], [-5.831, 6.999, 9.754], [-9.825, 12.475, 9.808], [-0.058, 5.474, 9.841], [-7.861, 16.617, 9.832], [1.908, 6.845, 9.869], [-1.977, 6.927, 9.926], [-3.904, 5.484, 9.962], [-4.005, 9.773, 11.617], [-5.851, 13.901, 11.644], [-7.863, 9.867, 11.69], [-0.033, 3.973, 11.724], [-7.825, 15.229, 11.786], [-5.909, 8.408, 11.763], [-9.772, 13.801, 11.814], [-1.997, 8.28, 11.96], [-1.923, 2.496, 11.966], [-3.794, 3.992, 11.994], [-5.855, 5.779, 12.286], [-6.07, 12.712, 13.668], [-0.022, 5.128, 13.764], [-4.175, 11.142, 13.757], [-7.823, 11.143, 13.842], [-9.867, 12.547, 13.858], [-7.658, 16.282, 13.935], [-7.518, 8.32, 13.956], [-1.788, 6.734, 13.955], [1.977, 6.605, 13.991], [-3.892, 5.351, 14.052], [-4.086, 8.312, 14.047], [-2.013, 3.577, 15.391], [-2.406, 11.26, 15.76], [-7.471, 13.894, 15.816], [-5.872, 10.886, 15.935], [-9.328, 10.978, 16.095], [-1.309, 8.522, 16.127], [0.13, 5.923, 16.255], [1.175, 2.937, 16.268], [-5.474, 8.253, 16.338], [3.219, 5.912, 16.382], [-3.275, 6.21, 16.463], [-8.319, 8.092, 16.654], [-3.449, 9.071, 18.226], [-0.733, 3.558, 18.468], [0.033, 9.211, 18.647], [-7.652, 12.01, 18.645], [-9.12, 14.821, 18.743], [-5.97, 14.703, 18.782], [-6.583, 9.185, 18.811], [-10.781, 12.084, 18.843], [1.534, 6.514, 18.891], [-4.465, 11.866, 18.877], [-5.119, 6.373, 18.886], [-1.743, 6.467, 18.945], [-1.494, 8.196, 21.402], [1.078, 2.668, 21.382], [-8.106, 8.178, 21.332], [-2.169, 2.741, 21.329], [-7.48, 13.765, 21.312], [-4.711, 8.245, 21.21], [3.23, 5.552, 21.349], [-6.014, 11.052, 21.361], [-3.358, 5.484, 21.399], [-0.033, 5.416, 21.338], [-9.231, 11.006, 21.361], [-2.685, 10.934, 21.29], [1.514, 6.452, 23.924], [-7.618, 11.98, 23.843], [-5.005, 6.422, 23.889], [-1.736, 6.353, 23.985], [-10.988, 11.93, 23.973], [-4.332, 11.914, 23.87], [0.025, 9.202, 24.01], [-9.096, 14.781, 23.945], [-6.482, 9.117, 23.831], [-3.252, 9.03, 23.875], [-0.596, 3.582, 23.961], [-5.793, 14.638, 23.828]]}, "structure_relaxed_in_r2scan": {"lattice_angstrom": [[3.921, 5.545, 0.0], [-11.762, 11.089, 0.0], [6.064, -3.016, 45.283]], "species": ["Sc", "In", "Sc", "Sc", "Sc", "Sc", "In", "Sc", "In", "Sc", "Sc", "Sc", "In", "Si", "In", "Sc", "Sc", "Sc", "In", "Sc", "Sc", "Sc", "Sc", "Sc", "Si", "Sc", "Si", "Ge", "Si", "Si", "Sc", "Ge", "Sc", "Ge", "Ge", "Ge", "Si", "Ge", "Ge", "Ge", "Si", "Si", "Si", "Ge", "Ge", "Si", "Si", "Ge", "Si", "Ge", "Si", "Ge", "Si", "Ge", "Ge", "Si", "Si", "Si", "Si", "Ge", "Ge", "Ge", "Si", "Si", "Ge", "Ge", "Si", "Si", "Si", "Si", "Si", "Ge", "Ge", "Ge", "Ge", "Ge", "Si", "Si", "Si", "Si", "Si", "Ge", "Ge", "Ge", "Ge", "Ge", "Si", "Si", "Si", "Si", "Si", "Ge", "Ge", "Ge", "Ge", "Ge", "Si", "Si", "Si", "Si", "Si", "Ge", "Ge", "Ge", "Ge", "Ge", "Si", "Si", "Si", "Si", "Si", "Ge", "Ge", "Ge", "Ge", "Ge", "Si", "Si", "Si", "Si", "Si", "Ge", "Ge", "Ge", "Ge", "Ge", "Si", "Si", "Si", "Si", "Si", "Ge", "Ge", "Ge", "Ge", "Ge", "Ge", "Ge", "Si", "Ge", "Si", "Ge", "Si", "Ge", "Si", "Si", "Si", "Si", "Ge", "Ge", "Ge", "Si", "Si", "Ge", "Ge", "Si", "Ge", "Si", "Ge", "Ge", "Ge", "Si", "Si", "Si", "Si", "Ge", "Sc", "Ge", "Si", "Si", "Si", "Ge", "Si", "Sc", "Ge", "Ge", "Si", "Sc", "Sc", "Sc", "Sc", "Sc", "Sc", "In", "Sc", "In", "Ge", "Sc", "Sc", "In", "Sc", "Sc", "Sc", "In", "Sc", "Sc", "Sc", "Sc", "In", "Sc", "In", "Sc", "In", "In", "In", "Sc", "Sc", "Sc", "Sc", "Sc", "Sc", "Sc", "Sc", "Sc", "In", "In", "In", "Sc", "Sc", "Sc", "Sc", "Sc", "Sc", "Sc", "Sc", "Sc"], "cartesian_positions_angstrom": [[-0.272, 2.918, -19.003], [-4.869, 5.744, -18.919], [0.487, 8.471, -18.952], [-1.626, 5.801, -18.927], [-4.291, 11.215, -18.829], [-8.701, 13.904, -18.911], [-7.615, 11.142, -18.798], [-10.886, 11.192, -18.819], [1.547, 5.638, -18.868], [-6.019, 8.521, -18.671], [-5.297, 14.087, -18.606], [-2.632, 8.576, -18.325], [-1.804, 4.002, -16.705], [-0.614, 9.681, -16.678], [-7.256, 14.823, -16.552], [-2.573, 11.732, -16.364], [1.189, 3.673, -16.392], [-6.201, 11.82, -16.19], [-4.59, 9.296, -16.153], [-0.165, 6.914, -16.161], [-0.881, 1.164, -16.119], [-9.425, 11.782, -16.071], [-3.362, 6.507, -15.736], [-7.974, 8.741, -15.441], [1.694, 5.101, -14.313], [-1.616, 9.626, -14.172], [0.943, 2.206, -14.11], [-5.905, 7.079, -14.007], [-3.985, 11.02, -14.001], [-7.837, 11.098, -13.966], [-8.15, 13.811, -13.944], [-11.372, 10.901, -13.984], [-1.246, 4.146, -13.897], [1.152, 7.296, -13.674], [-5.76, 12.508, -13.629], [-1.448, 6.905, -13.652], [-5.862, 8.268, -11.918], [-7.797, 9.75, -11.917], [-3.861, 9.634, -11.921], [-3.869, 4.386, -11.907], [1.785, 2.756, -11.834], [-5.844, 13.875, -11.694], [-1.811, 8.301, -11.716], [-7.848, 15.28, -11.707], [-0.032, 4.259, -11.635], [-2.113, 2.785, -11.587], [-3.886, 11.047, -9.911], [-5.892, 6.958, -9.876], [-7.824, 11.068, -9.878], [-9.788, 12.449, -9.876], [-3.927, 5.6, -9.853], [-5.851, 12.437, -9.791], [-7.845, 16.643, -9.762], [-1.958, 6.962, -9.737], [1.929, 6.89, -9.71], [-0.041, 5.542, -9.672], [-5.886, 8.318, -7.89], [-9.801, 13.829, -7.878], [-5.862, 13.839, -7.845], [-3.924, 9.72, -7.892], [-3.915, 4.202, -7.874], [-7.837, 9.71, -7.883], [-1.976, 2.779, -7.8], [-1.956, 8.362, -7.816], [-7.837, 15.211, -7.84], [-0.0, 4.128, -7.774], [-7.838, 11.08, -5.899], [-3.922, 5.555, -5.89], [-3.922, 11.084, -5.903], [-11.76, 11.078, -5.887], [-0.003, 5.543, -5.855], [-5.876, 12.474, -5.877], [-1.958, 6.942, -5.879], [-5.883, 6.944, -5.905], [-9.795, 12.469, -5.893], [1.958, 6.922, -5.864], [-5.881, 13.861, -3.921], [-1.96, 8.317, -3.921], [-5.881, 8.317, -3.921], [-9.802, 13.861, -3.921], [-1.96, 2.772, -3.921], [-7.841, 9.703, -3.921], [-3.921, 4.158, -3.921], [-3.921, 9.703, -3.921], [-7.841, 15.248, -3.921], [0.0, 4.158, -3.921], [-7.841, 11.089, -1.96], [-3.921, 5.545, -1.96], [-3.921, 11.089, -1.96], [0.0, 0.0, -1.96], [0.0, 5.545, -1.96], [-5.881, 12.475, -1.96], [-1.96, 6.931, -1.96], [-5.881, 6.931, -1.96], [-9.802, 12.475, -1.96], [1.96, 6.931, -1.96], [-5.881, 13.861, 0.0], [-1.96, 8.317, 0.0], [-5.881, 8.317, 0.0], [-9.802, 13.861, 0.0], [-1.96, 2.772, 0.0], [-7.841, 9.703, 0.0], [-3.921, 4.158, 0.0], [-3.921, 9.703, 0.0], [-7.841, 15.248, 0.0], [0.0, 4.158, 0.0], [-7.841, 11.089, 1.96], [-3.921, 5.545, 1.96], [-3.921, 11.089, 1.96], [-11.762, 11.089, 1.96], [0.0, 5.545, 1.96], [-5.881, 12.475, 1.96], [-1.96, 6.931, 1.96], [-5.881, 6.931, 1.96], [-9.802, 12.475, 1.96], [1.96, 6.931, 1.96], [-5.881, 13.861, 3.921], [-1.96, 8.317, 3.921], [-5.881, 8.317, 3.921], [1.96, 2.772, 3.921], [-1.96, 2.772, 3.921], [-7.841, 9.703, 3.921], [-3.921, 4.158, 3.921], [-3.921, 9.703, 3.921], [-7.841, 15.248, 3.921], [0.0, 4.158, 3.921], [-7.844, 11.096, 5.867], [-3.914, 5.522, 5.915], [-3.912, 11.093, 5.866], [-11.779, 11.093, 5.882], [-0.016, 5.526, 5.89], [-5.878, 12.475, 5.862], [-1.959, 6.93, 5.902], [-5.863, 6.921, 5.872], [-9.813, 12.481, 5.889], [1.938, 6.931, 5.899], [-3.876, 9.694, 7.808], [-7.839, 9.706, 7.816], [-5.893, 13.887, 7.784], [-0.042, 4.14, 7.852], [-5.858, 8.344, 7.799], [-7.861, 15.256, 7.839], [-9.827, 13.866, 7.853], [-3.931, 4.146, 7.909], [-1.991, 2.731, 7.899], [-1.951, 8.273, 7.903], [-3.909, 11.159, 9.692], [-7.844, 11.144, 9.719], [-5.871, 12.51, 9.717], [-5.829, 6.981, 9.76], [-9.827, 12.47, 9.801], [-0.059, 5.471, 9.839], [-7.86, 16.611, 9.816], [1.91, 6.844, 9.853], [-1.974, 6.939, 9.925], [-3.883, 5.48, 9.926], [-4.049, 9.787, 11.617], [-5.868, 13.897, 11.639], [-7.876, 9.86, 11.694], [-0.039, 3.97, 11.726], [-7.839, 15.224, 11.772], [-5.934, 8.385, 11.762], [-9.782, 13.781, 11.808], [-2.017, 8.265, 11.96], [-1.936, 2.491, 11.942], [-3.816, 3.989, 11.965], [-5.863, 5.732, 12.268], [-6.098, 12.692, 13.66], [-0.015, 5.134, 13.765], [-4.152, 11.151, 13.771], [-7.838, 11.125, 13.858], [-9.881, 12.545, 13.873], [-7.66, 16.271, 13.918], [-7.566, 8.325, 13.94], [-1.786, 6.723, 13.982], [1.967, 6.609, 13.963], [-3.917, 5.352, 14.041], [-4.049, 8.329, 13.98], [-2.039, 3.557, 15.442], [-2.395, 11.251, 15.756], [-7.479, 13.892, 15.864], [-5.84, 10.93, 15.928], [-9.32, 10.99, 16.121], [-1.257, 8.543, 16.082], [0.097, 5.932, 16.283], [1.146, 2.945, 16.266], [-5.506, 8.258, 16.241], [3.214, 5.914, 16.36], [-3.3, 6.243, 16.417], [-8.31, 8.109, 16.648], [-3.435, 9.12, 18.146], [-0.686, 3.607, 18.578], [0.0, 9.208, 18.668], [-7.634, 12.017, 18.642], [-9.114, 14.831, 18.73], [-5.914, 14.707, 18.769], [-6.553, 9.177, 18.774], [-10.812, 12.084, 18.819], [1.526, 6.537, 18.874], [-4.459, 11.868, 18.871], [-5.077, 6.41, 18.863], [-1.849, 6.46, 18.974], [-1.466, 8.201, 21.399], [1.095, 2.688, 21.351], [-8.071, 8.187, 21.322], [-2.141, 2.753, 21.324], [-7.444, 13.767, 21.28], [-4.66, 8.264, 21.17], [3.259, 5.584, 21.325], [-5.992, 11.054, 21.366], [-3.288, 5.502, 21.464], [0.017, 5.473, 21.354], [-9.209, 11.036, 21.336], [-2.614, 10.95, 21.274], [1.529, 6.458, 23.944], [-7.625, 11.993, 23.824], [-5.002, 6.428, 23.887], [-1.725, 6.366, 24.008], [-10.975, 11.95, 23.938], [-4.342, 11.919, 23.837], [0.017, 9.172, 23.984], [-9.116, 14.77, 23.903], [-6.478, 9.106, 23.817], [-3.261, 9.02, 23.855], [-0.614, 3.58, 23.934], [-5.794, 14.648, 23.796]]}}], "notes_on_the_results": {"notes": ["in its cell the two crystals have mixed, so the interface isn't abrupt: the barrier there is that of the mixed layer found, and not of the contact's own crystal and face, and the interface energy includes the heat of that reaction, as far as this thin cell and short search let it go", "the search could add or remove atoms at the chemical potentials given, as if from a reservoir, and the interface energy includes what that gained; had the two crystals been their only source, with pure elements left over, the same cells would give −0.23 J/m², or less if those elements reacted in turn"]}, "run_times": ["structure search with the learned potential PET-MAD (226 atoms): 1,122 s on 16 vCPUs (AMD EPYC).", "r²SCAN relaxation in our DFT code (226 atoms): 146 s on 60 vCPUs (AMD EPYC).", "r²SCAN single point in our DFT code (226 atoms): 533 s on 60 vCPUs (AMD EPYC)."]}